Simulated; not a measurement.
{"material": "amorphous SiO₂/largely crystalline HfO₂ with an oxide layer of 50% Ce and 50% Po", "family": "dipole layers between amorphous silica and largely crystalline hafnia", "design": {"dopant": "Ce", "codopant": "Po", "share": 50}, "added_cations_1e14_per_cm2": {"Ce": 3.63, "Po": 3.63}, "method": "Learned potentials made this structure. NEP89 quenched the two films, and PET-MAD relaxed them, and then, with every mass set to 25 u, melted the middle of the stack at 5000 K, held it at 3200 K for 4.5 ps, cooled it to 1400 K in 9 ps and then to 100 K, and relaxed it. r²SCAN at 500 eV (PAW, Γ point, dipole correction) then relaxed it for up to 12 steps, towards 0.12 eV/Å. Atoms tagged 0 stayed where the potentials put them, and those tagged 2 moved as one body. The undoped stacks' and crystalline oxides' values were calculated beforehand in the DFT code, with the same PAW files. A threshold shift is the vacuum step of a blank, which is the same stack with a layer of HfO₂, less this stack's.", "check_against_measurements": "This method missed its check: for six elements, differences between mean shifts were 0.32 V off, where 0.25 was allowed and predicting no change gives 0.44. That supports a large change's direction, and not its size. The other quantities are unchecked. No measured shift was compared for Ce. No measured shift was compared for Po.", "limits": "There is no silicon channel, gate metal or fixed charge, and the layer was put at the interface by hand. The potentials have no explicit long-range electrostatics. PET-MAD's energies favour large dipoles more than r²SCAN's do, so it probably exaggerates differences between layers. The slab's free faces can set its gap. The melt's height is fixed by an assumed volume for each oxide, which the added thickness mostly repeats.", "note": "This is one small glass. Its step scatters from glass to glass by 0.6 to 1.2 V, depending on the layer, so only the mean of many is a prediction. A state's shares are as the DFT code divides it among the atoms, and another division would give other shares.", "zero_of_the_shifts": "The blank only adds HfO₂ to HfO₂, which should shift nothing, yet its vacuum step lies 0.26 ± 0.05 V from that of the stack with no layer, for an unknown cause. So the zero of these shifts is unsure by about that much, and those from the blank were mostly more negative than the measured ones.", "threshold_shift_of_all_cells_V": {"mean": -0.741, "standard_error": 0.06, "cells": 122, "mean_from_the_stack_with_no_layer": -0.474}, "r2SCAN": {"vacuum_step_hafnia_less_silica_eV": -0.599, "slab_gap_eV": 1.227, "highest_filled_state_shares": {"O": 0.94, "Si": 0.0, "Hf": 0.05, "Po": 0.0, "Ce": 0.0}, "lowest_empty_state_shares": {"O": 0.03, "Si": 0.0, "Hf": 0.0, "Po": 0.0, "Ce": 0.96}, "threshold_shift_V": -0.377, "largest_force_left_eV_per_angstrom": 0.152, "dopants": {"Ce": {"effective_coordination_number": 5.24, "oxygen_bond_angstrom": 2.229, "share_of_its_oxygens_on_Si": 0.39, "share_of_its_oxygens_on_Hf": 0.57}, "Po": {"effective_coordination_number": 3.88, "oxygen_bond_angstrom": 2.101, "share_of_its_oxygens_on_Si": 0.36, "share_of_its_oxygens_on_Hf": 0.43}}, "Si_O_Si_bridges": 39, "oxygens_on_one_Si": 18, "O_O_bonds": 0}, "structure_from_the_learned_potentials": {"cell_angstrom": [10.5, 10.5, 30.0], "elements": "O O O O O O Si O Si Si Si O O O O O Si Si Si O O O O O O Si Si Si O O O Si O O O O Si O O O O Si O O O O Si Si O O Si Si O O Si O O O O O Si Si Si Si O O O Si O O O Si O O Hf O O Hf O Hf O O O Hf O Hf O O O O Hf O Hf Hf Hf Hf O O O O O O Hf O O O Hf O Hf O O O O Hf O O Hf Hf O O O Hf O O Hf O Hf O O O Hf Hf O O O Hf Hf O O O O Hf O O O O O Po O O O Ce O O Ce Po Po Ce O O O Po O O O Ce O O", "tags": "101110011011010001010010011000100001011110010000100011110011111001010101211122122221221112212111211211222111121122221212211221122111221221112221111111111111111111111111", "positions_angstrom": [[8.052, 2.718, 9.985], [5.072, 6.774, 6.66], [3.662, 7.173, 10.499], [7.993, 4.232, 12.013], [1.418, 6.334, 9.932], [7.881, 7.636, 6.323], [1.552, 8.604, 6.666], [8.465, 7.904, 10.398], [3.062, 5.815, 9.882], [4.148, 9.952, 6.498], [8.3, 9.315, 11.159], [3.149, 4.527, 10.831], [2.979, 3.093, 6.567], [6.114, 7.401, 11.14], [3.766, 5.393, 8.39], [9.77, 1.144, 8.755], [4.413, 2.364, 6.799], [1.331, 1.964, 16.598], [8.202, 1.289, 9.159], [3.665, 2.183, 12.593], [1.189, 4.68, 8.149], [5.832, 3.13, 6.491], [9.522, 1.754, 13.713], [2.469, 7.542, 7.53], [9.342, 5.638, 5.602], [1.235, 8.772, 14.242], [4.368, 0.905, 11.922], [9.357, 4.074, 6.049], [6.7, 7.83, 8.515], [0.802, 9.751, 7.529], [1.532, 8.798, 12.541], [0.252, 5.694, 9.01], [4.373, 0.968, 5.951], [9.897, 6.681, 8.01], [2.63, 5.498, 6.067], [7.318, 5.478, 9.755], [3.447, 0.871, 8.952], [1.349, 1.988, 14.942], [0.906, 9.861, 10.101], [1.135, 0.876, 12.428], [1.058, 8.183, 17.892], [7.42, 2.819, 6.771], [1.883, 1.278, 8.769], [3.666, 6.786, 18.912], [0.444, 3.66, 5.961], [4.423, 2.023, 8.387], [1.805, 4.212, 6.692], [0.62, 0.262, 8.768], [0.338, 10.078, 14.525], [3.784, 10.035, 8.091], [9.432, 7.019, 6.47], [6.34, 7.835, 6.937], [7.334, 9.375, 12.46], [9.778, 4.857, 10.047], [7.076, 7.093, 9.92], [5.315, 1.842, 16.398], [8.34, 2.939, 5.363], [7.462, 1.465, 7.704], [5.919, 1.399, 11.742], [3.719, 0.587, 10.478], [7.049, 9.048, 14.12], [8.263, 4.307, 10.387], [7.016, 4.592, 13.316], [3.541, 6.37, 7.115], [8.438, 3.956, 7.447], [7.837, 0.032, 10.128], [2.795, 9.296, 5.793], [0.466, 1.1, 13.929], [5.598, 9.187, 6.373], [2.562, 8.747, 15.104], [0.24, 7.899, 5.926], [0.763, 9.986, 11.689], [7.812, 3.14, 22.619], [5.54, 4.973, 12.775], [2.857, 8.018, 16.968], [6.19, 4.743, 16.613], [7.811, 10.141, 22.62], [3.973, 1.386, 23.116], [2.496, 6.179, 16.417], [1.308, 6.635, 24.212], [7.856, 1.388, 24.576], [10.34, 6.637, 22.818], [10.339, 3.137, 22.82], [1.786, 4.719, 15.402], [2.603, 4.886, 24.588], [1.308, 3.135, 24.212], [1.341, 5.198, 19.988], [8.814, 10.083, 18.948], [3.705, 4.923, 20.995], [7.855, 4.888, 24.575], [6.563, 3.135, 24.206], [3.838, 8.395, 20.991], [9.225, 4.886, 23.104], [2.452, 3.296, 20.472], [7.492, 3.058, 20.499], [7.414, 10.228, 20.488], [0.162, 1.386, 24.632], [8.723, 3.038, 18.766], [9.008, 8.385, 21.025], [5.416, 1.385, 24.637], [6.472, 4.865, 20.492], [6.087, 10.215, 18.872], [1.309, 10.135, 24.212], [0.161, 4.887, 24.634], [2.562, 6.639, 22.63], [2.674, 1.253, 17.115], [3.746, 4.127, 12.735], [8.988, 4.858, 20.875], [5.15, 8.454, 19.044], [10.338, 10.135, 22.821], [3.411, 9.653, 18.757], [9.137, 5.332, 16.655], [5.086, 10.136, 22.824], [6.562, 6.634, 24.205], [2.603, 1.389, 24.589], [5.415, 8.384, 24.637], [2.547, 6.685, 20.562], [9.226, 1.386, 23.104], [3.6, 3.345, 18.816], [2.56, 3.14, 22.629], [7.813, 6.64, 22.619], [7.734, 6.683, 20.464], [0.745, 2.767, 19.65], [2.603, 8.388, 24.586], [3.975, 8.385, 23.115], [9.214, 6.808, 19.023], [10.26, 8.61, 19.309], [5.415, 4.885, 24.637], [7.855, 8.387, 24.574], [6.521, 8.382, 20.656], [2.492, 9.975, 20.517], [9.946, 1.324, 19.068], [0.161, 8.384, 24.634], [5.086, 3.136, 22.824], [3.246, 1.389, 20.834], [6.562, 10.134, 24.206], [9.226, 8.386, 23.104], [2.688, 6.116, 13.015], [8.951, 1.419, 20.938], [6.403, 1.452, 20.831], [5.087, 6.635, 22.823], [3.973, 4.885, 23.116], [2.56, 10.142, 22.63], [8.223, 8.299, 14.949], [0.436, 7.343, 14.316], [6.239, 2.925, 18.6], [6.461, 6.744, 18.751], [0.7, 6.219, 12.598], [6.964, 0.117, 14.555], [5.76, 8.075, 14.094], [4.276, 9.969, 12.649], [4.432, 7.857, 12.39], [4.836, 8.202, 17.085], [1.255, 8.208, 20.66], [7.582, 1.401, 12.977], [7.624, 6.537, 16.063], [4.447, 1.355, 18.242], [5.11, 5.03, 18.801], [6.923, 3.21, 14.203], [10.498, 1.265, 17.145], [0.534, 4.628, 13.768], [7.035, 2.908, 16.606], [1.2, 3.577, 16.935], [0.768, 10.478, 19.725], [9.662, 9.791, 11.882], [10.132, 4.775, 18.761], [7.753, 5.736, 14.165], [3.38, 4.026, 14.668]]}, "structure_after_r2SCAN": {"cell_angstrom": [10.5, 10.5, 30.0], "elements": "O O O O O O Si O Si Si Si O O O O O Si Si Si O O O O O O Si Si Si O O O Si O O O O Si O O O O Si O O O O Si Si O O Si Si O O Si O O O O O Si Si Si Si O O O Si O O O Si O O Hf O O Hf O Hf O O O Hf O Hf O O O O Hf O Hf Hf Hf Hf O O O O O O Hf O O O Hf O Hf O O O O Hf O O Hf Hf O O O Hf O O Hf O Hf O O O Hf Hf O O O Hf Hf O O O O Hf O O O O O Po O O O Ce O O Ce Po Po Ce O O O Po O O O Ce O O", "tags": "101110011011010001010010011000100001011110010000100011110011111001010101211122122221221112212111211211222111121122221212211221122111221221112221111111111111111111111111", "positions_angstrom": [[8.071, 2.73, 9.96], [5.072, 6.774, 6.66], [3.678, 7.218, 10.46], [7.944, 4.274, 11.964], [1.414, 6.348, 9.926], [7.881, 7.636, 6.323], [1.552, 8.604, 6.666], [8.463, 7.914, 10.396], [3.076, 5.852, 9.88], [4.148, 9.952, 6.498], [8.283, 9.336, 11.144], [3.139, 4.573, 10.837], [2.979, 3.093, 6.567], [6.13, 7.369, 11.139], [3.766, 5.393, 8.39], [9.77, 1.144, 8.755], [4.413, 2.364, 6.799], [1.341, 2.323, 16.41], [8.202, 1.289, 9.159], [3.691, 2.235, 12.609], [1.189, 4.68, 8.149], [5.832, 3.13, 6.491], [9.488, 1.825, 13.672], [2.469, 7.542, 7.53], [9.342, 5.638, 5.602], [1.291, 8.892, 14.213], [4.392, 0.973, 11.905], [9.357, 4.074, 6.049], [6.7, 7.83, 8.515], [0.802, 9.751, 7.529], [1.546, 8.893, 12.516], [0.252, 5.694, 9.01], [4.373, 0.968, 5.951], [9.897, 6.681, 8.01], [2.63, 5.498, 6.067], [7.332, 5.483, 9.691], [3.447, 0.871, 8.952], [1.38, 2.11, 14.782], [0.892, 9.855, 10.087], [1.07, 0.968, 12.34], [1.118, 8.456, 17.718], [7.42, 2.819, 6.771], [1.883, 1.278, 8.769], [3.744, 7.151, 18.76], [0.444, 3.66, 5.961], [4.423, 2.023, 8.387], [1.805, 4.212, 6.692], [0.62, 0.262, 8.768], [0.344, 10.168, 14.467], [3.784, 10.035, 8.091], [9.432, 7.019, 6.47], [6.34, 7.835, 6.937], [7.291, 9.451, 12.409], [9.784, 4.872, 10.056], [7.084, 7.09, 9.914], [5.359, 2.105, 16.308], [8.34, 2.939, 5.363], [7.462, 1.465, 7.704], [5.923, 1.493, 11.656], [3.694, 0.617, 10.488], [7.052, 9.132, 14.063], [8.26, 4.321, 10.359], [7.009, 4.694, 13.279], [3.541, 6.37, 7.115], [8.438, 3.956, 7.447], [7.822, 0.025, 10.088], [2.795, 9.296, 5.793], [0.447, 1.196, 13.865], [5.598, 9.187, 6.373], [2.654, 8.966, 14.996], [0.24, 7.899, 5.926], [0.735, 10.046, 11.666], [7.911, 3.494, 22.454], [5.503, 5.029, 12.782], [2.982, 8.329, 16.887], [6.37, 4.964, 16.539], [7.911, 10.495, 22.455], [4.073, 1.74, 22.951], [2.726, 6.467, 16.338], [1.407, 6.989, 24.046], [7.955, 1.742, 24.411], [10.439, 6.991, 22.652], [10.438, 3.491, 22.654], [1.754, 5.217, 15.26], [2.702, 5.24, 24.422], [1.408, 3.489, 24.047], [1.431, 5.542, 19.83], [8.87, 10.424, 18.781], [3.803, 5.278, 20.818], [7.954, 5.241, 24.41], [6.662, 3.488, 24.041], [3.916, 8.749, 20.826], [9.325, 5.24, 22.939], [2.513, 3.664, 20.312], [7.543, 3.383, 20.361], [7.492, 10.576, 20.348], [0.261, 1.74, 24.467], [8.751, 3.371, 18.597], [9.102, 8.728, 20.851], [5.515, 1.739, 24.472], [6.558, 5.203, 20.337], [6.111, 10.601, 18.768], [1.408, 10.488, 24.047], [0.261, 5.241, 24.468], [2.661, 6.993, 22.465], [2.654, 1.65, 17.033], [3.711, 4.18, 12.745], [9.087, 5.208, 20.694], [5.249, 8.802, 18.905], [10.437, 10.489, 22.656], [3.46, 9.979, 18.588], [9.33, 5.677, 16.467], [5.186, 10.489, 22.659], [6.662, 6.988, 24.04], [2.702, 1.743, 24.424], [5.514, 8.738, 24.472], [2.625, 7.032, 20.409], [9.325, 1.74, 22.939], [3.645, 3.706, 18.66], [2.66, 3.494, 22.464], [7.912, 6.993, 22.454], [7.809, 7.021, 20.302], [0.808, 3.123, 19.464], [2.702, 8.742, 24.421], [4.074, 8.739, 22.95], [9.262, 7.145, 18.84], [10.325, 8.943, 19.129], [5.515, 5.239, 24.472], [7.954, 8.741, 24.409], [6.612, 8.721, 20.508], [2.548, 10.308, 20.358], [10.016, 1.662, 18.909], [0.26, 8.738, 24.469], [5.186, 3.489, 22.659], [3.303, 1.736, 20.61], [6.662, 10.488, 24.041], [9.325, 8.739, 22.939], [2.662, 6.255, 12.955], [9.031, 1.767, 20.766], [6.478, 1.784, 20.746], [5.186, 6.988, 22.658], [4.073, 5.239, 22.951], [2.66, 10.496, 22.465], [8.318, 8.439, 14.798], [0.602, 7.395, 14.338], [6.252, 3.205, 18.523], [6.528, 7.071, 18.603], [0.688, 6.395, 12.501], [6.919, 0.184, 14.519], [5.813, 8.099, 14.085], [4.35, 10.044, 12.643], [4.451, 7.923, 12.381], [4.957, 8.576, 16.946], [1.326, 8.55, 20.484], [7.53, 1.5, 12.986], [7.722, 6.728, 15.927], [4.437, 1.675, 18.132], [5.172, 5.35, 18.648], [6.957, 3.333, 14.189], [10.476, 1.672, 16.967], [0.522, 4.77, 13.555], [7.098, 3.079, 16.582], [1.176, 3.95, 16.677], [0.843, 10.808, 19.514], [9.648, 9.781, 11.868], [10.193, 5.11, 18.612], [7.778, 5.871, 14.053], [3.247, 4.237, 14.636]]}, "run_times": ["melt and quench of 2 cells with the learned potential PET-MAD, 64 runs (168 atoms): 2,161 to 6,933 s each on 4 vCPUs (AMD EPYC, Intel Xeon).", "r²SCAN relaxation, 127 runs (168 atoms): 713 to 6,654 s each on 16 vCPUs (AMD EPYC, Intel Xeon).", "HSE06 single point, 4 runs (168 atoms): 959 to 1,657 s each on 16 vCPUs (AMD EPYC, Intel Xeon).", "r²SCAN relaxation, with no result as it passed its time limit: 21,604 s on 16 vCPUs (Intel Xeon)."]}